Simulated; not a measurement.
{"film": "amorphous SiOₓ with x = 1.5", "guest": "Sn", "method": "Plane-wave PAW DFT in our DFT code, at Γ, in fixed periodic cells with one added atom of the guest. Many starts were proposed by a learned potential, and r²SCAN found every structure here, with a cutoff of 330 eV, coarse grids and a held total spin. Energies are single points at those structures, with a free spin and the program's search for lower electronic states, in r²SCAN, r²SCAN+rVV10 and PBEsol at 570 eV, and in HSE06 and DD-PBE0 at 510 eV. (The cutoffs are smooth, and the program's warnings quote their upper ends, 10% higher.) Another method may prefer another site, spin or path than r²SCAN's. DD-PBE0 is PBE0 with 1/ε∞ of exact exchange, here 0.39. A full shell with a wide gap was tested for a magnetic state only in r²SCAN. There is no spin–orbit coupling, and no thermal or zero-point term. A cell's highest filled and lowest empty Kohn–Sham levels are given where they lie at the guest, shifted for its images, which can put them outside the gap.", "cells": "The film is modelled by 5 periodic cells, with no surface, which were chosen from 12 for a low energy and a wide gap. Each was built from chosen groups, with no dangling bond, by Wooten, Winer and Weaire's bond switching on our own rough springs, at a chosen 2.2 g/cm³, so its chemistry is assumed, and a deposited film has more defects. The learned potential PET-MAD-S 1.6 then relaxed each, with or without a brief anneal, and kept whichever of 60 or more local disturbances lowered it, and r²SCAN+rVV10 relaxed it to zero stress. This record uses 2 of them.", "check_against_measurements": "We found no measured energy of solution or charge level to check these against. Ten ions' bonds in silica, two silicate glasses and As₂Se₃ were a mean of 3.7% from those in X-ray absorption, and mostly too long, which missed our mark of 3%. The measured ions have compensating charges nearby, which these lack, and six are in a glass of another composition.", "known_errors": "Cells scatter by a median 0.14 eV, and in 10 trials another seed's first search moved the stablest energy by a mean of 0.15 eV (each about 6% of a typical one), and at worst by 0.65 eV. In cells four times as large, 9 energies at charge +1 moved by a mean of 0.02 eV (about 1%), 16 at +2 by 0.10 eV (2%), and 10 at higher charges by 0.25 eV (5%), and at worst by 0.53 eV. About a tenth of charged sites have a potential that is centred away from the guest, and can be further off. VASP's r²SCAN, at the same structures, differed from 21 energies of solution by a mean of 0.04 eV (1.5%). A search twice as hard found a site over 0.1 eV lower for 16 of 81 charges, and ended that much higher for 3. Real films have rarer and deeper sites, and other defects, than a few small cells do, and their density may differ.", "film_alone": {"atoms_in_a_cell": {"Si": 44, "O": 66}, "density_g_per_cm3": 2.22, "r²SCAN_permittivity_at_Γ_as_a_median_of_three_cells": {"static": 4.45, "optical": 2.58}, "gap_at_Γ_eV": {"r²SCAN": 3.25, "r²SCAN+rVV10": 3.2, "PBEsol": 2.83, "HSE06": 4.02, "DD-PBE0": 5.84}}, "definitions": "An energy of solution is that of moving one atom from its own crystal (white (β) Sn, relaxed in each semilocal method on a dense mesh), or from the vacuum, to the lowest site found in a cell. Any electrons go to or from the middle of that method's gap. A real contact sets another Fermi level, and each eV higher adds the charge × 1 eV, so a negative energy needn't mean that the metal dissolves. A charge is the whole cell's, and needn't be the guest's oxidation state. Its images are corrected by Kumagai and Oba's scheme. Charges from 0 to +3 were tried. A learned potential relaxed over 100 starts in a cell, in its voids and its bonds, and at each charge r²SCAN relaxed the lowest few and some others. In cell 1 r²SCAN also started from low sites found there for Tl. The guest replaces no atom, so a slow reaction with the film could end lower. A charge has values only if r²SCAN leaves no loose electron, hole or spin in the film in at least half of the cells, though the film's own bonds may take up or give a pair of electrons. A level under 0 or over the gap lies in a band. Two of the film's atoms count as bonded up to 0.33 Å over their covalent radii's sum, unless both are Si, Ge, B or P and they share two or more N, O or C neighbours. A bond is listed as broken or made only if their distance also changes by over 0.5 Å, and a metal's contacts with metals, Si or Ge aren't listed.", "stablest_charge_at_mid-gap": {"r²SCAN": "0", "r²SCAN+rVV10": "0", "PBEsol": "0", "HSE06": "0", "DD-PBE0": "0"}, "its_mean_energy_of_solution_eV": {"from_its_crystal": {"r²SCAN": 2.37, "r²SCAN+rVV10": 2.24, "PBEsol": 2.49}, "from_the_free_atom": {"r²SCAN": -0.76, "r²SCAN+rVV10": -1.15, "PBEsol": -1.07, "HSE06": -0.45, "DD-PBE0": -0.38}}, "references'_moments_μB": {"the_free_atom": 2.0}, "mean_charge_levels_over_the_valence_edge_eV": {"r²SCAN": {"+2/+1": 0.11, "+1/0": 1.3}, "r²SCAN+rVV10": {"+2/+1": 0.11, "+1/0": 1.29}, "PBEsol": {"+2/+1": 0.21, "+1/0": 1.11}, "HSE06": {"+2/+1": 0.59, "+1/0": 1.76}, "DD-PBE0": {"+2/+1": 1.48, "+1/0": 2.74}}, "methods_agree_on": {"the_stablest_charge": true, "the_sign_from_its_crystal": true, "the_sign_from_the_free_atom": true}, "by_charge": {"0": {"mean_from_its_crystal_eV": {"r²SCAN": 2.37, "r²SCAN+rVV10": 2.24, "PBEsol": 2.49}, "mean_from_the_free_atom_eV": {"r²SCAN": -0.76, "r²SCAN+rVV10": -1.15, "PBEsol": -1.07, "HSE06": -0.45, "DD-PBE0": -0.38}, "r²SCAN_lowest_sites": {"cell 1": {"from_its_crystal_eV": 2.57, "film's_bonds_changed": "none", "neighbours_Å": "O 2.63", "cell's_moment_μB": 2.0, "guest's_Hirshfeld_moment_μB": 1.28, "highest_filled_level": {"over_the_film's_valence_edge_eV": 1.92, "share_on_the_guest": 0.64}, "atoms_within_3.6_Å_of_the_guest_xyz": "O 2.54 0.65 -0.21; O -2.26 -1.71 -0.99; O -2.41 1.95 -1.20; Si -1.96 -1.07 -2.49; Si -1.79 1.26 -2.56; O 1.54 -2.45 1.84; O 1.94 2.29 1.66; O 2.94 -1.92 -0.35; Si 0.41 1.85 -3.00; Si 2.82 2.17 0.31; Si 3.41 -0.52 -0.98"}, "cell 2": {"from_its_crystal_eV": 2.17, "film's_bonds_changed": {"broken": {"Si–O": 1}}, "neighbours_Å": "O 2.02, Si 2.63", "cell's_moment_μB": 0, "highest_filled_level": {"over_the_film's_valence_edge_eV": 0.32, "share_on_the_guest": 0.25}, "lowest_empty_level": {"over_the_film's_valence_edge_eV": 2.1, "share_on_the_guest": 0.43}, "atoms_within_3.6_Å_of_the_guest_xyz": "O -1.13 0.80 1.47; Si -1.68 -2.01 0.25; O 1.69 -0.27 2.13; Si 2.95 0.15 1.10; Si -2.14 2.02 1.45; O 1.70 2.96 -0.30; O -1.76 3.01 0.23; O -2.54 -0.02 -2.43; O -2.32 -2.38 -1.25"}}}, "+1": {"mean_from_its_crystal_eV": {"r²SCAN": 2.7, "r²SCAN+rVV10": 2.55, "PBEsol": 2.8}, "mean_from_the_free_atom_eV": {"r²SCAN": -0.43, "r²SCAN+rVV10": -0.84, "PBEsol": -0.77, "HSE06": -0.2, "DD-PBE0": -0.2}, "r²SCAN_lowest_sites": {"cell 1": {"from_its_crystal_eV": 2.7, "charge_correction_in_that_eV": 0.36, "film's_bonds_changed": "none", "neighbours_Å": "O 2.38, O 2.40", "cell's_moment_μB": 1.0, "guest's_Hirshfeld_moment_μB": 0.66, "highest_filled_level": {"over_the_film's_valence_edge_eV": 0.09, "share_on_the_guest": 0.6}, "lowest_empty_level": {"over_the_film's_valence_edge_eV": 1.53, "share_on_the_guest": 0.5}, "atoms_within_3.6_Å_of_the_guest_xyz": "O -0.99 -1.72 -1.31; O -1.08 1.62 -1.41; Si -0.45 1.12 -2.92; Si -0.66 -1.20 -2.90"}, "cell 2": {"from_its_crystal_eV": 2.69, "charge_correction_in_that_eV": 0.35, "film's_bonds_changed": "none", "neighbours_Å": "O 2.33, O 2.35", "cell's_moment_μB": 1.0, "guest's_Hirshfeld_moment_μB": 0.63, "highest_filled_level": {"over_the_film's_valence_edge_eV": -0.06, "share_on_the_guest": 0.56}, "lowest_empty_level": {"over_the_film's_valence_edge_eV": 1.34, "share_on_the_guest": 0.5}, "atoms_within_3.6_Å_of_the_guest_xyz": "O -0.32 -0.27 -2.29; O 1.29 -1.96 0.03; O 0.08 0.07 3.13; Si 0.31 -3.37 0.14; Si 0.97 0.19 -3.28; Si -1.58 -1.23 -2.80; O -2.81 -0.92 -1.83; Si 2.97 -1.90 -0.03; O 2.75 1.98 1.02; O 3.28 -0.75 -1.11"}}}, "+2": {"mean_from_its_crystal_eV": {"r²SCAN": 4.21, "r²SCAN+rVV10": 4.04, "PBEsol": 4.01}, "mean_from_the_free_atom_eV": {"r²SCAN": 1.08, "r²SCAN+rVV10": 0.65, "PBEsol": 0.44, "HSE06": 1.22, "DD-PBE0": 1.24}, "r²SCAN_lowest_sites": {"cell 1": {"from_its_crystal_eV": 3.96, "charge_correction_in_that_eV": 1.36, "film's_bonds_changed": "none", "neighbours_Å": "O 2.31, O 2.40, O 2.51", "cell's_moment_μB": 0, "lowest_empty_level": {"over_the_film's_valence_edge_eV": 1.2, "share_on_the_guest": 0.53}, "atoms_within_3.6_Å_of_the_guest_xyz": "O -1.30 -1.09 -1.56; O 0.98 1.70 -1.39; O 2.39 -0.19 -0.76; O 1.41 -2.30 0.00; O -0.91 2.91 -0.11; O -0.52 -2.63 1.63; Si 2.83 -1.47 0.21; Si 2.46 1.05 -1.84; O -3.02 0.77 -1.06; Si -2.99 -0.80 -1.40; Si 0.12 3.16 -1.36; O 2.85 -0.95 1.75; O 0.76 -1.01 3.27; O 0.74 -1.25 -3.21; Si -0.60 -2.05 -2.83"}, "cell 2": {"from_its_crystal_eV": 4.46, "charge_correction_in_that_eV": 1.34, "film's_bonds_changed": "none", "neighbours_Å": "O 2.30, O 2.54, O 2.54, O 2.58", "cell's_moment_μB": 0, "lowest_empty_level": {"over_the_film's_valence_edge_eV": 0.55, "share_on_the_guest": 0.46}, "atoms_within_3.6_Å_of_the_guest_xyz": "O -1.21 -0.52 -1.89; O -1.89 -1.69 0.14; O -0.83 1.91 -1.46; O 1.84 -0.83 -1.60; O 0.04 -2.14 1.73; Si -1.19 0.95 -2.75; Si -2.33 -1.69 -1.44; O -2.08 0.94 2.28; O -1.17 2.97 0.77; O 2.35 -2.29 0.54; Si -1.58 -2.48 1.59; Si 3.07 -1.24 -0.50; O 2.66 1.44 1.58"}}}}, "charges_with_no_value": {"+3": "In r²SCAN a hole lies in the film, or in a new bond between its anions, in most or all of the cells."}, "doubts": ["Some of these results are doubtful; see the notes after them."], "notes_on_the_results": {"doubts": ["No lower charge than the stablest was tried.", "At charge 0 in cell 1, in PBEsol, much of the spin lies in the film, away from the guest."]}, "run_times": ["the guest's starting places, by geometry alone, 2 runs: 9 to 14 s each on 4 vCPUs (AMD EPYC, Intel Xeon).", "relaxations with a learned potential, and not DFT, 16 runs (111 atoms): 4 to 23 s each on one shared H100.", "relaxations at each charge, in r²SCAN at the searches' cutoff, in our DFT code, 2 runs (111 atoms): 2,438 to 3,417 s each on 8 vCPUs (AMD EPYC, Intel Xeon).", "relaxations at each charge, in r²SCAN at the searches' cutoff, in our DFT code, 3 runs (111 atoms): 138 to 331 s each on 4 vCPUs (AMD EPYC 9755).", "single points in r²SCAN, then r²SCAN+rVV10, then PBEsol, with the search for lower states, in our DFT code, 8 runs (110 to 111 atoms): 56 to 1,006 s each on 8 vCPUs (AMD EPYC, Intel Xeon).", "single points in HSE06, then DD-PBE0, with the search for lower states, in our DFT code, 2 runs (110 atoms): 13 to 14 s each on one H200.", "relaxations of the film with the guest taken out, in r²SCAN at the searches' cutoff, in our DFT code, 2 runs (110 atoms): 158 to 524 s each on 4 vCPUs (AMD EPYC, Intel Xeon).", "single points in HSE06, then DD-PBE0, with the search for lower states, in our DFT code, 6 runs (111 atoms): 14 to 39 s each on one H100.", "the free atom in r²SCAN, in our DFT code (1 atoms): 185 s on 8 vCPUs (AMD EPYC).", "the free atom in r²SCAN+rVV10, in our DFT code (1 atoms): 380 s on 8 vCPUs (AMD EPYC).", "the free atom in PBEsol, in our DFT code (1 atoms): 100 s on 8 vCPUs (AMD EPYC).", "the free atom in HSE06, in our DFT code (1 atoms): 107 s on 8 vCPUs (AMD EPYC).", "the free atom in DD-PBE0, in our DFT code (1 atoms): 107 s on 8 vCPUs (Intel Xeon).", "the guest's own crystal, relaxed in r²SCAN, in our DFT code (4 atoms): 27 s on 8 vCPUs (AMD EPYC).", "the guest's own crystal, relaxed in r²SCAN+rVV10, in our DFT code (4 atoms): 42 s on 8 vCPUs (AMD EPYC).", "the guest's own crystal, relaxed in PBEsol, in our DFT code (4 atoms): 17 s on 8 vCPUs (AMD EPYC)."]}